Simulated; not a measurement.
{"formula": "Ba4Cu2Sc2O9", "space_group": "Fmmm", "property": "band gap and magnetic moments under pressure", "method": {"name": "r²SCAN, from cells of slightly less and more volume with the shape and atoms relaxed, at 0 K", "program": "dft", "known_error": "In our tests of r²SCAN on nine mostly stiff crystals without moments, the gap's dE/d ln V was on average 1.0 eV from the measured one and its dE/dP 7 meV per GPa, though a soft crystal's error per GPa can be many times that, and those tests say nothing of a magnet's slopes."}, "notes": ["The remaining notes are on the crystal's structure and ground state.", "r²SCAN binds monovalent Cu in oxides too weakly against divalent Cu and the metal, by about 0.1 eV for each Cu atom in our test against measurement. So it makes Cu₂O unstable against CuO and Cu, though the real one is stable.", "r²SCAN can choose the wrong magnetic order, or give one to a crystal that really has none."], "caution": "The crystal's structure or ground state is in some doubt; see the notes after the results.", "values": {"gap_slope_with_pressure_meV_per_GPa": -18.6, "gap_slope_with_log_volume_eV": 1.92, "least_direct_gap_slope_with_log_volume_eV": 2.05, "log_moment_slope_with_log_volume": 3.44, "hydrostatic_bulk_modulus_GPa": 103}, "structure": {"cell": {"a": 8.25, "b": 8.325, "c": 15.844}, "sites": [["Ba", "16n", 0.2463, 0, 0.1323], ["Cu", "8h", 0, 0.2281, 0], ["Sc", "8c", 0, 0.25, 0.25], ["O", "4a", 0, 0, 0], ["O", "8f", 0.25, 0.25, 0.25], ["O", "8i", 0, 0, 0.244], ["O", "16m", 0, 0.2314, 0.3884]], "relaxed_in": "r²SCAN", "starting_structure": "a calculated one from the Materials Project"}, "ground_state": {"method": "r²SCAN", "program": "dft", "energy_above_hull_meV_per_atom": 8, "band_gap_eV": 0.84, "magnetic_order": "antiferromagnetic"}, "notes_on_the_results": {"notes": ["With 2% less and more volume (steps of 0.02 in ln V), and the shape and atoms relaxed, in the same magnetic order, the pressure changes by +2.16 and −1.98 GPa, which is a bulk modulus of 103 GPa. Each 1% of volume changes a by 0.32%, b by 0.37% and c by 0.32%.", "The r²SCAN gap changes by −40 meV when squeezed and by +37 meV when stretched, so dE/d ln V is 1.92 eV and dE/dP is −18.6 meV per GPa.", "The least direct gap changes by −43 meV when squeezed and by +39 meV when stretched, so its dE/d ln V is 2.05 eV and its dE/dP is −19.8 meV per GPa.", "The integral of the spin density's size, which is 0.05 μB per atom, changes by −7.22% when squeezed and by +6.56% when stretched, so d ln m/d ln V is 3.44.", "The remaining notes are on the crystal's structure and ground state.", "Where a spin is spread over several atoms, as here, the gap in r²SCAN was typically about half of HSE06's in our tests."]}, "run_times": {"this_property": ["r²SCAN relaxation in a fixed cell, 9 runs (34 atoms, 100 k-points, spin-polarised): from 2.2 min (3 steps) to 4.6 min (4 steps) on 16 vCPUs (AMD EPYC), summing to 31 min.", "r²SCAN single point with band energies, 3 runs (34 atoms, 100 k-points, spin-polarised): from 93 s (bands at 41 k-points) to 1.8 min (bands at 40 k-points) on 16 vCPUs (AMD EPYC), summing to 4.9 min.", "Together these used 9.5 vCPU-hours."]}}